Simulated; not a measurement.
{"formula": "RaLa2CoS5", "space_group": "I4/mcm", "property": "refractive index and optical absorption", "method": {"name": "r²SCAN by independent particles, moved to HSE06's gap, without excitons, local fields, phonons or spin–orbit coupling", "program": "dft", "known_error": "We have no test on magnets, and in our tests on 54 other crystals with direct gaps over 1.2 eV, it missed the refractive index measured below the gap by 3% on average."}, "notes": ["In a magnet one shift for all transitions is crude, and those within an ion's own shell, which colour many such crystals, are missing. r²SCAN misplaces the f levels of La, so the transitions from or to them are unreliable.", "HSE06 can open a false gap in a magnetic chalcogenide, pnictide or intermetallic compound of V, Cr, Fe, Co or Ni that is really a metal, or make a real gap far too wide: in one of our tests three times the measured one.", "The onsets share the error of HSE06's gap. In our tests on 44 magnetic insulators of 3d metals, HSE06 missed the measured gap, mostly an edge of absorption, by 0.7 eV on average, and was usually too wide.", "Coordinates of k are in the reciprocal axes of the conventional cell.", "The remaining notes are on the crystal's structure and ground state.", "Nearly all the compounds of Ra from which the hull is built are copies of like elements' compounds, so a missing competing phase is likelier than usual.", "r²SCAN can choose the wrong magnetic order, or give one to a crystal that really has none."], "caution": "The crystal's structure or ground state is in some doubt; see the notes after the results.", "values": {"refractive_index_at_long_wavelengths": 2.45, "electronic_permittivity": 6.02, "refractive_index_at_589_nm": 2.62, "refractive_index_at_589_nm_by_polarisation": {"across c": 2.59, "along c": 2.67}, "birefringence_at_long_wavelengths": 0.035, "birefringence_at_589_nm": 0.08, "abbe_number": null, "onset_of_direct_absorption_at_1_per_μm_eV": 2.68, "onset_above_band_gap_eV": 0.18, "onset_of_direct_absorption_at_10_per_μm_eV": 2.75, "direct_absorption_at_589_nm_per_μm": 0, "efficiency_of_an_ideal_solar_cell_0.5_μm_thick_by_direct_absorption_percent": 8.6}, "structure": {"cell": {"a": 8.029, "c": 13.708}, "sites": [["Ra", "4a", 0, 0, 0.25], ["La", "8h", 0.165, 0.665, 0], ["Co", "4b", 0, 0.5, 0.25], ["S", "4c", 0, 0, 0], ["S", "16l", 0.1449, 0.6449, 0.3639]], "relaxed_in": "r²SCAN", "starting_structure": "a guess, made by putting other elements into another crystal's structure, with its cell estimated from like compounds, by learned potentials and a fit to DFT's volumes"}, "ground_state": {"method": "r²SCAN", "program": "dft", "energy_above_hull_meV_per_atom": 0, "magnetic_order": "antiferromagnetic"}, "notes_on_the_results": {"notes": ["Every transition is moved up by 1.21 eV, which makes the least direct gap 2.59 eV, as in HSE06. The band gap in HSE06 is 2.49 eV, and without phonons nothing is absorbed between the two.", "The transition across r²SCAN's least direct gap, at a point near k = (0.4, 0.4, 0), is forbidden or nearly so: its Kane energy 2|p|²/m is under 0.01 eV. The first transition at that point whose mean Kane energy is 1 eV or more lies 2.56 eV higher.", "Some polarisation reaches 1 per μm at 2.66 eV, and at 2.77 eV all of them do, a spread of 0.11 eV. By axis, it is first reached at 2.77 eV across c and 2.66 eV along c.", "Up to 10 eV, the mean ε₂, smoothed by 0.1 eV, has peaks of 1.9 at 3.1 eV and 8.7 at 7.2 eV.", "The mean index rises by 0.2042 from 656 to 486 nm, for an Abbe number of 7.9, which doesn't count, since the crystal absorbs at or near those wavelengths.", "Sunlight (AM1.5G) offers 6.3 mA/cm² above the band gap of 2.49 eV, of which a film 500 nm thick on a mirror, with no reflection at its front, absorbs 4.3 by direct transitions. With only the radiative loss of a perfect absorber with that gap, a film's efficiency would be 8.6%.", "The remaining notes are on the crystal's structure and ground state.", "Without a U, the gap in r²SCAN of a compound with moments on an open d shell can be several times too narrow."]}, "run_times": {"this_property": ["HSE06 single point with band energies (18 atoms, 16 k-points, bands at 5 k-points, spin-polarised): 1.9 min on 32 vCPUs (Intel Xeon).", "r²SCAN single point with independent-particle optics, 2 runs (18 atoms, 5×5×5 k-mesh, spin-polarised): 2.1 min (1 k-point for the optics, 95 empty bands) and 13 min (149 empty bands, k·p interpolation between the k-points) on 16 vCPUs (Intel Xeon).", "Together these used 5.2 vCPU-hours."]}}